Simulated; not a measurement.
{"film": "amorphous In–Ga–Zn oxide (In:Ga:Zn = 2:1:3)", "defect": "an oxygen vacancy", "series": "Oxygen vacancies in amorphous In–Ga–Zn oxide (In:Ga:Zn = 2:1:3), from site to site", "method": "Plane-wave PAW DFT in our DFT code, at the one k-point (¼, ¼, ¼) and at the film's own fixed lattice. r²SCAN found the structures, with the middle of a smooth cutoff at 330 eV in the searches and then at 540 eV. HSE06, DD-PBE0 and HISS are single points at those structures, at 510 eV. DD-PBE0 has 1/ε∞ = 0.26 of exact exchange, by the film's calculated ε∞, and HISS is a double range-separated hybrid. An even number of electrons was relaxed without spin, and then tested for a lower magnetic state in r²SCAN, but in the hybrids only at saddles with a narrow gap. \"HSE06, relaxed\" is no single point, but has each structure converged again in HSE06. At each charge DFT relaxed starting structures about the site, and for a full shell that stayed there a learned potential proposed more. The lowest form at the site was taken, which needn't be the lowest in the cell. Where hops were searched, it then settled, step by step, into any lower minimum that it reaches with its electrons kept, either over less than 0.2 eV or, if that minimum is no hop away, by a way no higher than its lowest hop. Values are for the settled form unless they say otherwise. A vacancy lies at that O site of the perfect film which is left over when all O are matched to those by the least movement, so it can move while trapped electrons stay on some of the same metals. An ionised one often settles at another site, and its main level then includes that move. Annealing, which wasn't done, would let an ionised one find lower sites and the glass close up further about it, and so raise its levels. A formation energy has the Fermi level at the conduction edge, counts O from ½O₂ and H from ½H₂ at rest, and has Kumagai and Oba's correction for a charge's images. A level (q/q′) is the Fermi level at which those charges tie. Levels are counted from the same method's conduction edge in the perfect cell, with its atoms at rest, so a negative one is in the gap and a positive one in the band. That edge is at Γ, from a 2×2×2 mesh. Electrons that spread over more than a quarter of the atoms are the band's, and give no value. Atoms' shares and charges, lengths and harmonic wavenumbers are r²SCAN's. A free energy adds the ideal gas and three modes for each atom that comes or goes, and no other change in the film's vibrations or edges. To see whether the glass itself had relaxed, each full shell's form was undone, with any missing O put back in the best of up to 25 holes. A form one hop away wasn't, and may include such a gain. It's the end of one of the lowest few hops, and others may end lower. In, Ga and Zn count as bonded to O within 2.65, 2.35 and 2.5 Å, and to H within 2.45, 2.2 and 2.25. A bond to O is broken or made if it passes that by 0.15 Å on both sides. Coordinates are in Å from the O, the vacant site, the H or the middle of two H.", "film's_making": "The film is modelled by 7 cubic, periodic and stoichiometric cells of 162 atoms, with no surface and no hydrogen of their own. A learned potential cooled each from a melt, at 10 K/ps from 1,900 to 700 K, at no pressure. 3 more of this film's cells were dropped for beginning to crystallise. r²SCAN relaxed the cells to zero pressure, though a cube keeps a shear stress of about 1 GPa, and aged them: it put a vacancy (neutral, and +2) or a proton at each O, or a hydride beside each metal atom, relaxed, undid that and relaxed again, and kept any form that was over 0.04 eV lower with no O–O or metal–metal bond. A wider search can still find lower ones. A sputtered or ALD film isn't made so, and its structure may differ.", "known_errors": "At 34 sites r²SCAN's search was repeated with twice the effort and another seed. Of their 60 forms, 49 kept their energy within 0.05 eV. Seven came out lower, by up to 0.4 eV (about 30% of r²SCAN's gap), and four higher, by up to 0.75. Forms in five compositions were relaxed again in cells eight times as large, in r²SCAN at the lower cutoff and with no new search. Some bare vacancies then gave their electrons to the band, and fell by 0.4 to 1.5 eV (30% of r²SCAN's gap or more), so the small cell can hold forms that a film wouldn't. They were all three neutral ones whose filled level lay within 0.3 eV of the conduction edge, three of 13 from there to 0.7, and seven of nine at +1 within 0.6, but none of 13 deeper forms. With electrons kept at the defect, 39 levels moved by 0.05 eV (root mean square; 4% of that gap), and 81 formation energies by 0.06, but 20 others, in which more than five atoms move over 0.5 Å, by 0.18 (15%). At the same structures, 16 r²SCAN levels differed in VASP by 0.04 eV, and 40 formation energies by 0.07 (root mean squares; 3 and 5% of the gap). From each method's conduction edge, 29 levels lay on average 0.57 eV higher in r²SCAN than in the RPA with G₀W₀'s edge, and 0.40 higher in HSE06 (19 and 14% of G₀W₀'s gap). DD-PBE0's and HISS's differed from the RPA's by 2 and 5% of it (root mean squares), though their gaps are 17% wider. Where the ionised vacancy barely stays at its site, how far it settles depends on the search. ", "lab_check": "We found no measured thermodynamic level or formation energy of this defect in an amorphous film, so those and their trends with composition are unchecked. In crystalline ZnO, each method makes the vacancy deep, with no stable +1 charge, as is observed. Its filled level's depth there was 32% (1.0 eV) less than its absorption peak's energy in HSE06, which misses our bar of 0.8 eV, and 9 to 11% less in DD-PBE0 and HISS. With no bar set, 53 neutral vacancies' filled levels in amorphous InGaZnO₄ were compared with the mean optical depths of states in two sorts of transistor, which were put down to vacancies only by comparison with DFT. On average HSE06's were 17 and 31% too shallow, DD-PBE0's 36 and 13% too deep, and HISS's within 15%. HSE06's gap of amorphous InGaZnO₄ is 21% under measured ones, and DD-PBE0's and HISS's are 8 to 9% over.", "cell": {"atoms": "In24 Ga12 Zn36 O90", "side_Å": 12.63, "film's_density_g/cm³": 6.06}, "site": "cell 2, site 127 (InGaZn2), an O that was chosen at random, apart from its cell's others", "that_O_in_the_perfect_film": {"its_metals_(and_how_many_O_each_has)": "Ga at 1.85 Å (4 O), Zn at 1.98 Å (4 O), In at 2.11 Å (6 O), Zn at 2.38 Å (6 O)", "Bader_charge_e": -1.29, "electron's_potential_energy_over_the_mean_at_O_eV": 0.02, "atoms_within_3.5_Å_xyz": "O 0.00 0.00 0.00; Ga -0.13 0.73 -1.70; Zn -0.03 0.94 1.74; In 2.10 -0.09 0.10; Zn 0.21 -2.34 0.35; O -1.53 -1.83 1.14; O 1.66 1.32 -1.58; Ga -2.79 -0.69 0.35; O -1.39 2.07 -1.61; O 1.67 -1.79 1.69; O -2.55 -0.32 -1.50; O 1.96 1.09 1.98; O 2.06 -1.96 -1.08; O -0.25 2.83 1.38; Zn -1.76 2.63 0.19; O -0.91 -2.74 -1.36; O -0.35 -0.16 -3.33; O -3.05 1.26 0.74; O -0.98 0.26 3.30"}, "cell's_gap_eV": {"r²SCAN": 1.14, "HSE06": 2.24, "DD-PBE0": 3.03, "HISS": 3.15, "HSE06, relaxed": 2.3}, "calculated_static_permittivity_in_the_correction": 14.4, "charges": [{"charge": "+2", "starting_structures": "30, of which 7 went to another place or bonding", "film's_change": {"furthest_move": "O by 1.60 Å", "move_over_0.5_Å": "9 O, 1 Ga and 3 Zn", "bonds_broken": "1 Ga–O and 4 Zn–O", "bonds_made": "4 In–O, 2 Ga–O and 4 Zn–O"}, "atoms_within_3.5_Å_xyz": "Zn -0.32 0.42 1.76; In 2.09 0.06 -0.01; O 1.06 -1.03 1.53; O -1.45 -1.13 1.11; O 1.44 1.33 -1.54; Zn 0.36 -2.49 0.30; Ga -0.20 0.97 -2.49; O -1.32 2.04 -1.41; O -0.15 2.42 1.49; O 1.93 -1.94 -0.94; Zn -1.73 2.52 0.36; O -0.97 -2.74 -1.24; Ga -3.13 -0.57 0.65; O 0.41 -0.65 -3.28; O 2.62 1.10 1.86", "formation_energy_eV": {"r²SCAN": 2.67, "HSE06": 2.93, "DD-PBE0": 3.64, "HISS": 4.02, "HSE06, relaxed": 3.0}, "of_which_the_images'_correction_in_r²SCAN_eV": 0.38, "a_lower_form_one_hop_away": {"hop": "the vacancy moves", "barrier_in_r²SCAN_eV": 0.68, "formation_energy_eV": {"r²SCAN": 2.55, "HSE06": 2.64, "DD-PBE0": 3.33, "HISS": 3.47}}}, {"charge": "+1", "starting_structures": "4, of which 4 gave electrons to the conduction band", "no_form": "r²SCAN found none here, and the hybrids weren't tried."}, {"charge": "0", "starting_structures": "44, of which 9 gave electrons to the conduction band", "trapped_electrons": {"of_the_highest_filled_level": "Ga with 4 O has 16% (and gains 0.47 e), In with 5 O has 12% (and gains 0.43 e), Zn with 4 O has 6% (and gains 0.08 e)", "closest_of_those_metals": "Ga–In at 2.80 Å, against 2.98 in the perfect film"}, "film's_change": {"furthest_move": "Ga by 1.04 Å", "move_over_0.5_Å": "1 Ga, 2 O and 1 Zn", "bonds_broken": "1 Ga–O and 2 Zn–O", "bonds_made": "2 In–O, 2 Ga–O and 2 Zn–O"}, "atoms_within_3.5_Å_xyz": "Ga -0.34 0.56 -1.53; In 1.85 -0.16 0.07; Zn -0.19 0.91 1.76; O 1.47 1.30 -1.54; O -1.33 -1.80 1.19; O -2.13 1.04 1.10; Zn 0.31 -2.57 0.38; O -2.31 -0.27 -1.37; Ga -2.66 -0.72 0.46; O 1.88 1.05 2.00; O -1.43 2.08 -1.60; O 1.71 -1.89 1.68; O 2.01 -2.11 -1.07; O -0.16 2.86 1.39; O -0.91 -2.78 -1.34; Zn -1.73 2.70 0.20; O -0.39 -0.19 -3.32; O -0.54 -0.16 3.45", "trapped_electrons'_Kohn–Sham_level_eV": {"r²SCAN": -0.12, "HSE06": -0.54, "DD-PBE0": -1.22, "HISS": -0.87, "HSE06, relaxed": -0.77}, "formation_energy_eV": {"r²SCAN": 3.54, "HSE06": 3.42, "DD-PBE0": 3.49, "HISS": 4.1, "HSE06, relaxed": 3.41}}], "level_(+2/0)_from_the_conduction_edge_eV": {"r²SCAN": 0.44, "HSE06": 0.25, "DD-PBE0": -0.08, "HISS": 0.04, "HSE06, relaxed": 0.21}, "that_level_with_the_lower_forms_one_hop_away_eV": {"r²SCAN": 0.49, "HSE06": 0.39, "DD-PBE0": 0.08, "HISS": 0.32}, "stable_charge_at_the_conduction_edge,_before_any_hop": {"r²SCAN": "+2", "HSE06": "+2", "DD-PBE0": "0", "HISS": "+2", "HSE06, relaxed": "+2"}, "those_methods_agree_on_it": false, "notes": ["At charge +2, the film doesn't go back once the defect is undone, but in r²SCAN stays 0.66 eV over where it began.", "At charge 0, in r²SCAN, the highest filled level lies over the conduction edge or within 0.3 eV of it, so in a larger cell the band may take its electrons.", "At charge 0, r²SCAN's search found a way under 0.2 eV high on which it gives electrons to the conduction band.", "In DD-PBE0, the other charge is the stable one after that hop."], "note_on_the_runs": "A run of rough relaxations has up to four, with the time of all and the steps of the longest.", "run_times": ["rough r²SCAN relaxations of a search, in our DFT code, 35 runs (161 to 162 atoms): 32 to 451 s each on 8 vCPUs (AMD EPYC).", "relaxations with a learned potential, and not DFT, 2 runs (161 atoms): 8 s each on one shared H100.", "r²SCAN relaxation and single point, in our DFT code, 5 runs (161 to 162 atoms): 124 to 234 s each on 8 vCPUs (AMD EPYC, Intel Xeon).", "single points in HSE06, DD-PBE0, HISS, with the search for lower states, in our DFT code, 3 runs (161 to 162 atoms): 574 to 606 s each on 16 vCPUs (AMD EPYC).", "HSE06 relaxation and single point, in our DFT code, 3 runs (161 to 162 atoms): 295 to 956 s each on 16 vCPUs (AMD EPYC, Intel Xeon).", "rough r²SCAN relaxations of a search, in our DFT code, 4 runs (161 atoms): 118 to 557 s each on 4 vCPUs (AMD EPYC, Intel Xeon).", "the molecule O₂ in each method, in our DFT code (2 atoms): 46 s on one H200.", "r²SCAN force constants by finite differences, in our DFT code (162 atoms): 164 s on 8 vCPUs (AMD EPYC).", "single points in r²SCAN, HSE06, DD-PBE0, HISS, with the search for lower states, in our DFT code (162 atoms): 3,157 s on 32 vCPUs (Intel Xeon).", "single points in HSE06, with the search for lower states, in our DFT code (162 atoms): 38 s on one H100."]}